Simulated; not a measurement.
{"formula": "Ba3CaAu", "space_group": "Pm-3m", "property": "electric field gradients and quadrupole couplings", "method": {"name": "r²SCAN", "program": "dft", "known_error": "In our tests on 74 crystals, 83 quadrupole couplings of various elements lay typically 10% from the measured ones, and within 25% four times in five, though small ones can be far off."}, "notes": ["The gradients are for atoms at rest. Vzz is the tensor's principal value of largest size. A coupling is the size of eQVzz/h, for the isotope's tabulated quadrupole moment Q (Stone, IAEA, INDC(NDS)-0833, 2021).", "Spin–orbit coupling is left out, which can move the gradients at and beside Au. In our tests it moved some heavy elements' by next to nothing, and Bi's in Bi₂Se₃ by over half."], "structure": {"cell": {"a": 6.458}, "sites": [["Ba", "3c", 0, 0.5, 0.5], ["Ca", "1a", 0, 0, 0], ["Au", "1b", 0.5, 0.5, 0.5]], "relaxed_in": "r²SCAN", "starting_structure": "a calculated one from the Alexandria database"}, "values": {"sites": {"Ba": {"Vzz_1e21_V_per_m2": -6.77, "asymmetry": 0.0, "Vzz_axis": "along ⟨100⟩ (towards a neighbouring Au)", "isotope": "137Ba", "quadrupole_coupling_size_MHz": 38.6, "highest_NQR_line_MHz": 19.3}, "Ca": {"Vzz_1e21_V_per_m2": 0.0}, "Au": {"Vzz_1e21_V_per_m2": 0.0}}}, "ground_state": {"method": "r²SCAN", "program": "dft", "energy_above_hull_meV_per_atom": 68, "magnetic_order": "none"}, "notes_on_the_results": {"notes": ["Among the atoms of Ba, Vzz lies along 3 different directions."]}, "run_times": {"this_property": ["r²SCAN single point with electric field gradients, 2 runs (5 atoms): 16 s (686 k-points) and 23 s (1,458 k-points) on 4 vCPUs (Intel Xeon)."]}}